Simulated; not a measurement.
{"series": "GaN with 16 X on cation sites, in a cell of 48 formula units, as a film at -1% strain", "what_changes": "the element X", "about": "These values are gathered from the members' own records, and the series may have further members that aren't given here. A pair of members is compared in the methods that have both. The methods disagree on it if two put it in opposite orders, each by more than any stated margin, and it's otherwise too close to tell if one is within that margin. Signs are counted likewise. A percentage is null where the mean size is within the margin. Agreement between methods doesn't show that they're right.", "quantities": [{"quantity": "the wurtzite phase's gap, in eV", "methods_and_checks": ["DFT, from structures that the learned potential PET-MAD proposed. Each semilocal functional has its own relaxations, and any other method is a single point on those of r²SCAN+rVV10. A film is a bulk cell, strained from its own composition's stress-free wurtzite phase. The gap counts a defect's level. The nearest checks against measurements follow. The HSE06 gap, against AlScN, AlBN, AlYN and ZnMgO films: 12% off on 13 values (mark 10%); the changes are 39% off; 7 of 8 go the right way. This missed our marks."], "members": [{"member": "Sc", "r²SCAN+rVV10": 3.07, "r²SCAN": 3.07, "PBEsol": 2.62, "LDA": 2.82, "HSE06": 3.89}, {"member": "Y", "r²SCAN+rVV10": 2.29, "r²SCAN": 2.3, "PBEsol": 1.87, "LDA": 2.01, "HSE06": 3.12}, {"member": "Gd", "r²SCAN+rVV10": 2.12, "r²SCAN": 2.13, "PBEsol": 1.7, "LDA": 1.85, "HSE06": 2.93}, {"member": "La", "r²SCAN+rVV10": 1.53, "r²SCAN": 1.54, "PBEsol": 1.14, "LDA": 1.23, "HSE06": 2.31}, {"member": "Lu", "r²SCAN+rVV10": 2.53, "r²SCAN": 2.53, "PBEsol": 2.08, "LDA": 2.28, "HSE06": 3.36}, {"member": "In", "r²SCAN+rVV10": 1.31, "r²SCAN": 1.32, "PBEsol": 0.92, "LDA": 1.09, "HSE06": 2.14}], "agreement": {"margin": 0.03, "all methods": {"on_each_member's_sign": {"agree": 6, "disagree": 0}, "on_each_pair's_order": {"agree": 15, "disagree": 0}}, "r²SCAN against r²SCAN+rVV10": {"on_each_member's_sign": {"agree": 6, "disagree": 0}, "on_each_pair's_order": {"agree": 15, "disagree": 0}, "mean_difference": 0.00667, "mean_absolute_difference_as_percent_of_the_mean_size": 0.3, "mean_absolute_difference_in_changes_between_members_as_percent_of_their_mean_size": 0.7}, "PBEsol against r²SCAN+rVV10": {"on_each_member's_sign": {"agree": 6, "disagree": 0}, "on_each_pair's_order": {"agree": 15, "disagree": 0}, "mean_difference": -0.42, "mean_absolute_difference_as_percent_of_the_mean_size": 19.6, "mean_absolute_difference_in_changes_between_members_as_percent_of_their_mean_size": 4.0}, "LDA against r²SCAN+rVV10": {"on_each_member's_sign": {"agree": 6, "disagree": 0}, "on_each_pair's_order": {"agree": 15, "disagree": 0}, "mean_difference": -0.262, "mean_absolute_difference_as_percent_of_the_mean_size": 12.2, "mean_absolute_difference_in_changes_between_members_as_percent_of_their_mean_size": 4.3}, "HSE06 against r²SCAN+rVV10": {"on_each_member's_sign": {"agree": 6, "disagree": 0}, "on_each_pair's_order": {"agree": 15, "disagree": 0}, "mean_difference": 0.817, "mean_absolute_difference_as_percent_of_the_mean_size": 38.1, "mean_absolute_difference_in_changes_between_members_as_percent_of_their_mean_size": 2.7}}}, {"quantity": "the barrier to uniform reversal by the layered hexagonal structure, in meV per formula unit", "methods_and_checks": ["DFT, from structures that the learned potential PET-MAD proposed. Each semilocal functional has its own relaxations, and any other method is a single point on those of r²SCAN+rVV10. A film is a bulk cell, strained from its own composition's stress-free wurtzite phase. A barrier is its top over the starting state, so it leaves out the larger climb from any lower structure on the way. Barriers have no measured values. The nearest checks against measurements follow, for r²SCAN+rVV10. The steepest slope of a uniform reversal's energy against its polarisation, in stress-free cells, against alloy films' coercive fields: 4.0 times as large on 9 values (mark 50%). This missed our marks. In clamped AlScN it's 6 times. Films switch by nuclei and moving walls. That slope's relative changes, against those of coercive fields: the changes are 39% off; 12 of 14 go the right way. This met our marks."], "members": [{"member": "Sc", "r²SCAN+rVV10": 380.7, "r²SCAN": 381.8, "PBEsol": 359.6, "LDA": 372.1, "HSE06": 387.6}, {"member": "Y", "r²SCAN+rVV10": 368.0, "r²SCAN": 358.7, "PBEsol": 346.4, "LDA": 365.4, "HSE06": 362.9}, {"member": "Gd", "r²SCAN+rVV10": 389.2, "r²SCAN": 372.1, "PBEsol": 365.8, "LDA": 387.6, "HSE06": 381.9}, {"member": "La", "note": "No value, as the reversed state had 1 of its 24 columns turn back."}, {"member": "Lu", "r²SCAN+rVV10": 395.3, "r²SCAN": 390.3, "PBEsol": 375.4, "LDA": 394.3, "HSE06": 406.7}, {"member": "In", "r²SCAN+rVV10": 568.7, "r²SCAN": 552.0, "PBEsol": 542.2, "LDA": 573.0, "HSE06": 563.3}], "agreement": {"margin": 2.0, "all methods": {"on_each_member's_sign": {"agree": 5, "disagree": 0}, "on_each_pair's_order": {"agree": 9, "disagree": 1}}, "r²SCAN against r²SCAN+rVV10": {"on_each_member's_sign": {"agree": 5, "disagree": 0}, "on_each_pair's_order": {"agree": 9, "disagree": 1}, "mean_difference": -9.4, "mean_absolute_difference_as_percent_of_the_mean_size": 2.3, "mean_absolute_difference_in_changes_between_members_as_percent_of_their_mean_size": 11.6}, "PBEsol against r²SCAN+rVV10": {"on_each_member's_sign": {"agree": 5, "disagree": 0}, "on_each_pair's_order": {"agree": 10, "disagree": 0}, "mean_difference": -22.5, "mean_absolute_difference_as_percent_of_the_mean_size": 5.4, "mean_absolute_difference_in_changes_between_members_as_percent_of_their_mean_size": 3.7}, "LDA against r²SCAN+rVV10": {"on_each_member's_sign": {"agree": 5, "disagree": 0}, "on_each_pair's_order": {"agree": 10, "disagree": 0}, "mean_difference": -1.9, "mean_absolute_difference_as_percent_of_the_mean_size": 0.9, "mean_absolute_difference_in_changes_between_members_as_percent_of_their_mean_size": 6.6}, "HSE06 against r²SCAN+rVV10": {"on_each_member's_sign": {"agree": 5, "disagree": 0}, "on_each_pair's_order": {"agree": 9, "disagree": 1}, "mean_difference": 0.1, "mean_absolute_difference_as_percent_of_the_mean_size": 1.7, "mean_absolute_difference_in_changes_between_members_as_percent_of_their_mean_size": 11.9}}}, {"quantity": "the barrier on the lowest free path found, in meV per formula unit", "methods_and_checks": ["DFT, from structures that the learned potential PET-MAD proposed. Each semilocal functional has its own relaxations, and any other method is a single point on those of r²SCAN+rVV10. A film is a bulk cell, strained from its own composition's stress-free wurtzite phase. A barrier is its top over the starting state, so it leaves out the larger climb from any lower structure on the way. On a free path the rows of atoms needn't reverse in step, so its barrier depends on the cell's size. The main method is r²SCAN+rVV10. The other methods have only the saddle that is highest in the main one. Barriers have no measured values. The nearest checks against measurements follow, for r²SCAN+rVV10. The steepest slope of a uniform reversal's energy against its polarisation, in stress-free cells, against alloy films' coercive fields: 4.0 times as large on 9 values (mark 50%). This missed our marks. In clamped AlScN it's 6 times. Films switch by nuclei and moving walls. That slope's relative changes, against those of coercive fields: the changes are 39% off; 12 of 14 go the right way. This met our marks."], "members": [{"member": "Sc", "r²SCAN+rVV10": 90.3, "r²SCAN": 84.9, "PBEsol": 84.1, "LDA": 89.5, "HSE06": 82.2}, {"member": "Y", "r²SCAN+rVV10": 52.3, "r²SCAN": 48.8, "PBEsol": 49.7, "LDA": 52.7, "HSE06": 47.9}, {"member": "Gd", "note": "Its own record lists a doubt. ", "r²SCAN": 45.6, "PBEsol": 47.5, "LDA": 52.0, "HSE06": 41.8}, {"member": "La", "note": "No value, for a reason that its own record gives."}, {"member": "Lu", "r²SCAN+rVV10": 79.4, "r²SCAN": 74.3, "PBEsol": 74.7, "LDA": 79.9, "HSE06": 69.9}, {"member": "In", "r²SCAN+rVV10": 117.2, "r²SCAN": 107.8, "PBEsol": 108.6, "LDA": 117.7, "HSE06": 104.2}]}, {"quantity": "the polarisation that reverses by the layered hexagonal structure, in μC/cm²", "methods_and_checks": ["DFT, from structures that the learned potential PET-MAD proposed. Each semilocal functional has its own relaxations, and any other method is a single point on those of r²SCAN+rVV10. A film is a bulk cell, strained from its own composition's stress-free wurtzite phase. The nearest checks against measurements follow, for r²SCAN+rVV10. The polarisation, against the remanent one of AlScN, AlBN, AlYN, AlGdN, GaScN and ZnMgO films: 7% off on 15 values (mark 10%); the changes are 37% off; 6 of 6 go the right way. This met our marks."], "members": [{"member": "Sc", "r²SCAN+rVV10": 121.7, "r²SCAN": 121.6, "PBEsol": 121.9, "LDA": 124.0}, {"member": "Y", "r²SCAN+rVV10": 111.6, "r²SCAN": 111.3, "PBEsol": 111.6, "LDA": 113.6}, {"member": "Gd", "r²SCAN+rVV10": 112.7, "r²SCAN": 112.2, "PBEsol": 112.5, "LDA": 114.7}, {"member": "La", "note": "No value, as the reversed state had 1 of its 24 columns turn back."}, {"member": "Lu", "r²SCAN+rVV10": 116.6, "r²SCAN": 116.3, "PBEsol": 116.8, "LDA": 119.1}, {"member": "In", "r²SCAN+rVV10": 128.2, "r²SCAN": 127.4, "PBEsol": 128.0, "LDA": 130.8}], "agreement": {"margin": 0.3, "all methods": {"on_each_member's_sign": {"agree": 5, "disagree": 0}, "on_each_pair's_order": {"agree": 10, "disagree": 0}}, "r²SCAN against r²SCAN+rVV10": {"on_each_member's_sign": {"agree": 5, "disagree": 0}, "on_each_pair's_order": {"agree": 10, "disagree": 0}, "mean_difference": -0.4, "mean_absolute_difference_as_percent_of_the_mean_size": 0.3, "mean_absolute_difference_in_changes_between_members_as_percent_of_their_mean_size": 3.8}, "PBEsol against r²SCAN+rVV10": {"on_each_member's_sign": {"agree": 5, "disagree": 0}, "on_each_pair's_order": {"agree": 10, "disagree": 0}, "mean_difference": 0.0, "mean_absolute_difference_as_percent_of_the_mean_size": 0.1, "mean_absolute_difference_in_changes_between_members_as_percent_of_their_mean_size": 2.8}, "LDA against r²SCAN+rVV10": {"on_each_member's_sign": {"agree": 5, "disagree": 0}, "on_each_pair's_order": {"agree": 10, "disagree": 0}, "mean_difference": 2.28, "mean_absolute_difference_as_percent_of_the_mean_size": 1.9, "mean_absolute_difference_in_changes_between_members_as_percent_of_their_mean_size": 4.0}}}]}